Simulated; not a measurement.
{"formula": "C6H6Br3N", "space_group": "P2_1/m", "property": "orbital make-up of the electronic states", "method": {"name": "r²SCAN+rVV10, with Löwdin's projections of the states", "program": "our DFT code", "known_error": "In our tests on 61 crystals, our DFT code and VASP agreed within 0.05 eV on a centre and 1 point on a share nine times in ten, but another choice of orbitals often changes a share by 10 to 60% of itself, and typically moves a centre by 0.1 eV, or by 0.3 for an early metal's d and 0.7 for a metal's p."}, "notes": ["Our DFT code projects the states on free atoms' orbitals, made orthogonal by Löwdin's method, and our own script averages over energy, so counts and shares are approximate.", "A shell's centre is the mean energy of the middle 80% of its filled states, over all its element's atoms, and its marks are the means around their 10% and 90% points. Its count includes its share of the bonds, so a formally empty shell has one too.", "Energies are from the valence-band top, and states are counted down to −12 eV. A shell may have gaps between its marks, so its centre is a mean and needn't be a level. Weight in a distant band can pull a mark far out, and the centre too.", "The shares of the highest filled and the lowest empty state are means over any states that are degenerate with them. Those within 0.3 eV can differ, since a flatter band nearby can outweigh that state.", "The rest of the states lies in shells that aren't named, such as most elements' outer s, or in no orbital, as between the atoms.", "These states are calculated without spin–orbit coupling, which would split Br 4p.", "The remaining notes are on the crystal's structure and ground state.", "In a crystal of molecules, the gap in r²SCAN+rVV10 was typically 35 to 45% narrower than by G₀W₀ in our tests."], "caution": "Some of these results are doubtful; see the notes after them.", "structure": {"cell": {"a": 8.303, "b": 6.491, "c": 8.462, "beta": 106.76}, "sites": [["C", "2e", 0.0025, 0.25, 0.4815], ["C", "2e", 0.065, 0.25, 0.6521], ["C", "2e", 0.1129, 0.25, 0.3854], ["C", "2e", 0.2377, 0.25, 0.7258], ["C", "2e", 0.2848, 0.25, 0.4617], ["C", "2e", 0.3497, 0.25, 0.6322], ["H", "2e", 0.0628, 0.25, 0.2522], ["H", "2e", 0.4346, 0.25, 0.9435], ["H", "2e", 0.484, 0.25, 0.6919], ["H", "2e", 0.868, 0.25, 0.422], ["H", "4f", 0.2653, 0.1181, 0.9529], ["N", "2e", 0.3026, 0.25, 0.9045], ["Br", "2e", 0.4371, 0.25, 0.3321], ["Br", "2e", 0.7054, 0.25, 0.0603], ["Br", "2e", 0.9184, 0.25, 0.787]], "relaxed_in": "r²SCAN+rVV10", "starting_structure": "a measured one from the Crystallography Open Database"}, "values": {"filled_shells": {"C 2p": {"electrons_per_atom": 2.7, "centre_eV": -4.92, "lower_mark_eV": -9.6, "upper_mark_eV": -1.0}, "H 1s": {"electrons_per_atom": 0.6, "centre_eV": -6.73, "lower_mark_eV": -9.9, "upper_mark_eV": -3.5}, "N 2p": {"electrons_per_atom": 3.9, "centre_eV": -8.36, "lower_mark_eV": -10.1, "upper_mark_eV": -5.3}, "Br 4p": {"electrons_per_atom": 5.2, "centre_eV": -1.73, "lower_mark_eV": -4.7, "upper_mark_eV": -0.6}}, "shares_within_0.3_eV_of_the_valence_band_top_percent": {"C 2p": 50, "Br 4p": 49, "the rest": 1}, "shares_within_0.3_eV_of_the_conduction_band_bottom_percent": {"C 2p": 85, "Br 4p": 5, "H 1s": 1, "the rest": 8}, "shares_of_the_highest_filled_state_percent": {"C 2p": 55, "Br 4p": 44, "the rest": 1}, "shares_of_the_lowest_empty_state_percent": {"C 2p": 84, "Br 4p": 5, "H 1s": 1, "the rest": 9}}, "ground_state": {"method": "r²SCAN+rVV10", "program": "our DFT code", "energy_above_hull_meV_per_atom": 183, "magnetic_order": "none"}, "notes_on_the_results": {"notes": ["What a shell has below the lowest energy that is counted, as in the 2s bands of N, O and F, is left out, so its count can be short. That limit may run through a band here, so the marks and centres of N 2p may depend on it."]}, "run_times": {"this_property": ["Our DFT code, r²SCAN+rVV10 single point with density of states (32 atoms, 48 k-points, 441-point k-mesh for the density of states): 25 s on 16 vCPUs (AMD EPYC)."]}}